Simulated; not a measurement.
{"formula": "Rb2Li3I5", "space_group": "C2/m", "property": "spin–orbit splittings at the band edges", "method": {"name": "r²SCAN with spin–orbit coupling", "program": "dft", "known_error": "In our tests on 11 semiconductors with no atom heavier than tellurium, r²SCAN's split-off energies were typically 5% under the measured ones (in Carrier and Wei, arXiv:cond-mat/0403409), while its gaps are usually too narrow, and its spin splittings have had only one test against measurement (Sakano et al., arXiv:1205.3005)."}, "notes": ["The bands, and so the gap, were made self-consistent with spin–orbit coupling, with no atom moved.", "The crystal has an inversion, which with time reversal keeps every level twofold, so no band's spins are split.", "The remaining notes are on the crystal's structure and ground state.", "The gap of a halide in r²SCAN+rVV10 is typically 25 to 35% too narrow, by our tests.", "With spin–orbit coupling a gap in r²SCAN+rVV10 is usually too narrow, so it needn't be nearer the real one than the gap without."], "caution": "Some of these results are doubtful; see the notes after them.", "structure": {"cell": {"a": 15.83, "b": 4.607, "c": 10.85, "beta": 116.51}, "sites": [["Rb", "4i", 0.1796, 0, 0.7323], ["Li", "2a", 0, 0, 0], ["Li", "4i", 0.442, 0, 0.7022], ["I", "2d", 0, 0.5, 0.5], ["I", "4i", 0.1525, 0, 0.3063], ["I", "4i", 0.3933, 0, 0.0611]], "relaxed_in": "r²SCAN+rVV10", "starting_structure": "a calculated one from the Alexandria database"}, "values": {"r²SCAN_gap_without_the_coupling_eV": 4.69, "r²SCAN_gap_with_the_coupling_eV": 4.42, "valence_top_at": "Γ", "conduction_bottom_at": "Γ", "valence_spin_splitting_meV": 0, "valence_spin_splitting_coefficient_α_eV_Å": 0, "conduction_spin_splitting_meV": 0, "conduction_spin_splitting_coefficient_α_eV_Å": 0}, "ground_state": {"method": "r²SCAN+rVV10", "program": "dft", "energy_above_hull_meV_per_atom": 1, "magnetic_order": "none"}, "notes_on_the_results": {"notes": ["Without the coupling, the valence edge at Γ has three levels within 243 meV. With it, the second pair of levels there lies 152 meV lower than the first, and the third 469 meV lower. The closest fit to one threefold level has a split-off energy of 355 meV. That doesn't count as a value, since without the coupling another level lies only 134 meV beyond them, and may be among those pairs.", "Without the coupling, the conduction edge isn't a threefold level that lies clear of the other bands, so it gets no split-off energy."]}, "run_times": {"this_property": ["r²SCAN single point, 2 runs (10 atoms): 9 s (30 k-points) and 23 s (108 k-points) on 4 vCPUs (Intel Xeon).", "r²SCAN single point with band energies (10 atoms, 30 k-points, bands at 63 k-points): 10 s on 16 vCPUs (Intel Xeon).", "r²SCAN single point with band energies (10 atoms, 30 k-points, bands at 5 k-points): 13 s on 4 vCPUs (Intel Xeon).", "r²SCAN+SOC single point with band energies (10 atoms, 30 k-points, with a search for the band edges over many further k-points): 18 s on 16 vCPUs (Intel Xeon).", "Together these used 10 vCPU-minutes."]}}